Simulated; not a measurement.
{"formula": "C5H12O4", "space_group": "I-4", "property": "band gap", "method": {"name": "HSE06, without phonons or spin–orbit coupling, but for the values that name the coupling", "program": "dft", "known_error": "In our tests on crystals of molecules or rare-gas atoms, HSE06's gap was 2 to 4.6 eV narrower than our G₀W₀'s and 3.8 narrower than one measured band gap, though 0.3 above one edge of absorption."}, "notes": ["HSE06's band edges were sought on its k-mesh, at points where the ground state's bands lie at or near their edges, and where its own levels pointed to a narrower gap. So a place that symmetry doesn't fix is usually taken from those bands, and is only rough.", "Coordinates of k are in the reciprocal axes of the conventional cell."], "values": {"band_gap_eV": 6.93, "gap_type": "indirect", "valence_top_at": "near k = (0.1, 0.4, 0)", "conduction_bottom_at": "Γ", "least_direct_gap_eV": 7.0, "least_direct_gap_at": "Γ", "band_gap_with_spin_orbit_eV": 6.93}, "structure": {"cell": {"a": 6.014, "c": 8.317}, "sites": [["C", "2a", 0, 0, 0], ["C", "8g", 0.1229, 0.165, 0.1081], ["H", "8g", 0.0028, 0.2537, 0.1831], ["H", "8g", 0.0757, 0.7638, 0.8115], ["H", "8g", 0.1072, 0.2287, 0.495], ["O", "8g", 0.1735, 0.742, 0.4829]], "relaxed_in": "r²SCAN+rVV10", "starting_structure": "a measured one from the Crystallography Open Database"}, "ground_state": {"method": "r²SCAN+rVV10", "program": "dft", "energy_above_hull_meV_per_atom": 160, "band_gap_eV": 5.65, "magnetic_order": "none"}, "notes_on_the_results": {"notes": ["Spin–orbit coupling doesn't change the gap in r²SCAN on this structure, and so is taken not to change HSE06's."]}, "run_times": {"this_property": ["HSE06 single point with band energies (21 atoms, 45 k-points, bands at 5 k-points): 13 s on 16 vCPUs (AMD EPYC).", "r²SCAN single point, 2 runs (21 atoms): 7 s (4×4×4 k-mesh) and 12 s (288 k-points) on 4 vCPUs (AMD EPYC).", "r²SCAN single point with band energies (21 atoms, 4×4×4 k-mesh, bands at 76 k-points): 7 s on 16 vCPUs (AMD EPYC).", "r²SCAN single point with band energies (21 atoms, 4×4×4 k-mesh, bands at 13 k-points): 8 s on 4 vCPUs (AMD EPYC).", "r²SCAN+SOC single point with band energies (21 atoms, 4×4×4 k-mesh, with a search for the band edges over many further k-points): 13 s on 16 vCPUs (AMD EPYC).", "Together these used 11 vCPU-minutes.", "Of these, the runs added for a study of the band edges with spin–orbit coupling (methods run: r²SCAN, r²SCAN+SOC) used 7.1 vCPU-minutes.", "A calculation may also rest on runs that weren't added for it."]}}